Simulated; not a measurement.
{"material": "Ti(0001) on Ta-ended Ta₂B(001) (CuAl₂ structure)", "family": "metal films on borides", "design": {"metal": "Ti(0001)", "substrate": "Ta2B(001):Ta"}, "interface": "Ti(0001) on Ta-ended Ta₂B(001) (CuAl₂ structure)", "metal_structure": "hcp", "model": "A clean film on a clean face, at 0 K. It is strained to a common cell with at least six of its atoms to a layer, and never to a smaller one or a multiple of that, even where the two lattices match, so it usually meets the face at many different sites. The work of adhesion is the work to part them, or twice the metal's surface energy if that is less. The contact angle follows from it by the Young–Dupré equation.", "method": "r²SCAN+rVV10 with PAW at 450 eV, in the DFT code. The learned potential PET-MAD searched for the face's reconstruction and the film's placing, and DFT relaxed the lowest that it found, with the ceramic's lower half held and the film's outer layers rigid. There is no dipole correction. Each material's crystal and surface energy, and an insulator's band edges, were calculated once beforehand, and aren't among this design's timed runs.", "check_against_measurements": {"summary": "The work of adhesion was compared with published wetting, mostly read at second hand (Samsonov 1973, Passerone 2006 and 2007, and others). Nearly all is of liquid drops, whose works were divided by 0.78, the median ratio of the liquids' measured tensions to the calculated surface energies. On 18 pairs, changes were 1.21 J/m² off, against 1.36 for predicting none. All 18 were calculated to wet fully, though 13 were measured at over 90°, perhaps on oxidised faces. Each value is then twice the metal's surface energy, whatever the substrate. With one disputed pair, Cu on TiB₂, the method is no better than predicting no change. The height is unchecked. Those pairs are all on TiB₂, ZrB₂ and HfB₂, so the other borides are unchecked, as are films of Sb, Bi and compounds.", "properties": {"work of adhesion": {"bar": "missed, with an error in a change of 1.21 J/m² where at most 0.45 was allowed, and 55% of signs right where 80% were needed", "least_change_taken_as_resolved": "1.3 J/m²"}}}, "warnings": ["This face's ending names its highest atoms, or an ionic crystal's highest cation, which needn't make up its whole outer plane."], "work_of_adhesion_J_per_m2": 4.6, "work_to_part_J_per_m2": 4.6, "work_to_part_before_sides_relax_J_per_m2": 4.81, "work_to_part_by_PET_MAD_J_per_m2": 4.35, "given_back_as_sides_relax_J_per_m2": {"film": 0.14, "ceramic": 0.07}, "contact_angle_degrees": 24, "metal_surface_energy_J_per_m2": 2.4, "ceramic_surface_energy_mean_of_both_faces_J_per_m2": 3.34, "first_layer_above_highest_ceramic_atom_angstrom": 2.39, "first_layer_to_nearest_ceramic_atom": {"Ti–Ta": {"least_angstrom": 2.71, "mean_angstrom": 2.84, "film_atoms": 14, "film_atoms_near_the_least": 14, "near_means_within_angstrom": 0.35}, "Ti–B": {"least_angstrom": 2.91, "mean_angstrom": 4.0, "film_atoms": 14, "film_atoms_near_the_least": 1, "near_means_within_angstrom": 0.35}}, "in_the_top_angstrom_of_a_cell_of_the_bare_face": "4 Ta", "area_angstrom2": 100.1, "film_principal_strains": [0.023, -0.059], "angle_as_laid_between_film_shortest_in_plane_bond_and_face_shortest_repeat_degrees": 0.0, "k_mesh": [5, 2, 1], "crystals": ["Ta₂B is indexed in I4/mcm, with a = 5.775 Å, c = 4.853 Å, as DFT relaxed it. It started from the Crystallography Open Database's entry 1511330, which PET-MAD relaxed first."], "structure_relaxed_by_PET_MAD": {"cell_angstrom": [[5.775, 0.0, 0.0], [0.0, 17.326, 0.0], [0.0, 0.0, 28.413]], "elements": ["Ta", "Ta", "Ta", "Ta", "Ta", "Ta", "Ta", "Ta", "Ta", "Ta", "Ta", "Ta", "B", "B", "B", "B", "B", "B", "Ta", "Ta", "Ta", "Ta", "Ta", "Ta", "Ta", "Ta", "Ta", "Ta", "Ta", "Ta", "B", "B", "B", "B", "B", "B", "Ta", "Ta", "Ta", "Ta", "Ta", "Ta", "Ta", "Ta", "Ta", "Ta", "Ta", "Ta", "B", "B", "B", "B", "B", "B", "Ta", "Ta", "Ta", "Ta", "Ta", "Ta", "Ta", "Ta", "Ta", "Ta", "Ta", "Ta", "B", "B", "B", "B", "B", "B", "Ti", "Ti", "Ti", "Ti", "Ti", "Ti", "Ti", "Ti", "Ti", "Ti", "Ti", "Ti", "Ti", "Ti", "Ti", "Ti", "Ti", "Ti", "Ti", "Ti", "Ti", "Ti", "Ti", "Ti", "Ti", "Ti", "Ti", "Ti", "Ti", "Ti", "Ti", "Ti", "Ti", "Ti", "Ti", "Ti", "Ti", "Ti", "Ti", "Ti", "Ti", "Ti", "Ti", "Ti", "Ti", "Ti", "Ti", "Ti", "Ti", "Ti", "Ti", "Ti", "Ti", "Ti", "Ti", "Ti"], "positions_angstrom": [[4.69, 15.389, 13.446], [4.794, 3.83, 13.464], [4.774, 9.588, 13.44], [0.982, 13.52, 13.448], [1.007, 1.924, 13.466], [1.074, 7.716, 13.46], [1.99, 16.308, 13.402], [1.907, 4.762, 13.5], [1.974, 10.478, 13.455], [3.813, 12.618, 13.463], [3.877, 1.01, 13.492], [3.781, 6.81, 13.408], [2.882, 14.434, 12.03], [2.89, 2.887, 12.11], [2.888, 8.661, 12.027], [0.014, 17.311, 12.348], [-0.017, 5.79, 12.394], [0.004, 11.548, 12.547], [1.876, 12.464, 11.033], [1.909, 0.939, 11.018], [1.89, 6.704, 11.016], [4.852, 13.428, 11.026], [4.842, 1.905, 11.023], [4.849, 7.674, 11.006], [3.872, 16.392, 11.007], [3.872, 4.842, 11.025], [3.898, 10.635, 11.03], [0.924, 15.419, 11.003], [0.932, 3.879, 11.031], [0.92, 9.672, 11.023], [0.003, 0.004, 9.764], [-0.002, 5.769, 9.748], [0.001, 11.55, 9.707], [2.888, 14.422, 10.012], [2.887, 2.891, 9.979], [2.885, 8.672, 10.016], [4.812, 15.401, 8.572], [4.812, 3.85, 8.572], [4.812, 9.626, 8.572], [0.963, 13.475, 8.572], [0.963, 1.925, 8.572], [0.963, 7.7, 8.572], [1.925, 16.363, 8.572], [1.925, 4.812, 8.572], [1.925, 10.588, 8.572], [3.85, 12.513, 8.572], [3.85, 0.963, 8.572], [3.85, 6.738, 8.572], [2.888, 14.438, 7.351], [2.888, 2.888, 7.351], [2.888, 8.663, 7.351], [5.775, 17.325, 7.35], [5.775, 5.775, 7.35], [5.775, 11.55, 7.35], [1.92, 12.518, 6.147], [1.92, 0.968, 6.147], [1.92, 6.743, 6.147], [4.807, 13.47, 6.148], [4.807, 1.92, 6.148], [4.807, 7.695, 6.148], [3.855, 16.358, 6.148], [3.855, 4.808, 6.148], [3.855, 10.583, 6.148], [0.967, 15.405, 6.148], [0.967, 3.854, 6.148], [0.967, 9.63, 6.148], [5.775, 17.325, 5.5], [5.775, 5.774, 5.5], [5.775, 11.55, 5.5], [2.887, 14.438, 5.5], [2.887, 2.888, 5.5], [2.887, 8.663, 5.5], [0.732, 3.911, 15.943], [3.56, 4.121, 15.896], [2.347, 6.516, 15.89], [1.051, 9.1, 15.939], [5.42, 6.349, 15.633], [3.958, 8.773, 15.898], [2.936, 11.487, 15.888], [2.025, 14.152, 15.869], [5.794, 11.516, 15.378], [4.844, 13.918, 15.875], [3.485, 16.52, 15.873], [2.211, 18.837, 15.899], [6.203, 16.562, 15.695], [5.071, 19.068, 15.939], [2.356, 3.223, 18.24], [5.218, 3.274, 18.301], [4.039, 5.765, 18.165], [2.734, 8.234, 18.253], [1.135, 5.705, 18.232], [5.609, 8.11, 18.192], [4.6, 10.65, 18.048], [3.323, 13.159, 18.208], [1.646, 10.713, 18.259], [6.244, 13.094, 18.145], [4.922, 15.599, 18.192], [3.675, 18.101, 18.281], [1.989, 15.658, 18.187], [6.537, 18.093, 18.199], [0.859, 4.034, 20.6], [3.746, 4.034, 20.6], [2.509, 6.509, 20.6], [1.271, 8.984, 20.6], [5.396, 6.509, 20.6], [4.159, 8.984, 20.6], [2.921, 11.459, 20.6], [1.684, 13.934, 20.6], [5.809, 11.459, 20.6], [4.571, 13.934, 20.6], [3.334, 16.41, 20.6], [2.096, 18.885, 20.6], [6.222, 16.41, 20.6], [4.984, 18.885, 20.6], [2.234, 3.209, 22.913], [5.121, 3.209, 22.913], [3.884, 5.684, 22.913], [2.646, 8.159, 22.913], [0.996, 5.684, 22.913], [5.534, 8.159, 22.913], [4.296, 10.634, 22.913], [3.059, 13.109, 22.913], [1.409, 10.634, 22.913], [5.946, 13.109, 22.913], [4.709, 15.584, 22.913], [3.471, 18.06, 22.913], [1.821, 15.584, 22.913], [6.359, 18.06, 22.913]]}, "structure_relaxed_by_DFT": {"cell_angstrom": [[5.775, 0.0, 0.0], [0.0, 17.326, 0.0], [0.0, 0.0, 28.413]], "elements": ["Ta", "Ta", "Ta", "Ta", "Ta", "Ta", "Ta", "Ta", "Ta", "Ta", "Ta", "Ta", "B", "B", "B", "B", "B", "B", "Ta", "Ta", "Ta", "Ta", "Ta", "Ta", "Ta", "Ta", "Ta", "Ta", "Ta", "Ta", "B", "B", "B", "B", "B", "B", "Ta", "Ta", "Ta", "Ta", "Ta", "Ta", "Ta", "Ta", "Ta", "Ta", "Ta", "Ta", "B", "B", "B", "B", "B", "B", "Ta", "Ta", "Ta", "Ta", "Ta", "Ta", "Ta", "Ta", "Ta", "Ta", "Ta", "Ta", "B", "B", "B", "B", "B", "B", "Ti", "Ti", "Ti", "Ti", "Ti", "Ti", "Ti", "Ti", "Ti", "Ti", "Ti", "Ti", "Ti", "Ti", "Ti", "Ti", "Ti", "Ti", "Ti", "Ti", "Ti", "Ti", "Ti", "Ti", "Ti", "Ti", "Ti", "Ti", "Ti", "Ti", "Ti", "Ti", "Ti", "Ti", "Ti", "Ti", "Ti", "Ti", "Ti", "Ti", "Ti", "Ti", "Ti", "Ti", "Ti", "Ti", "Ti", "Ti", "Ti", "Ti", "Ti", "Ti", "Ti", "Ti", "Ti", "Ti"], "positions_angstrom": [[4.702, 15.409, 13.425], [4.78, 3.814, 13.402], [4.727, 9.537, 13.396], [0.98, 13.535, 13.407], [1.021, 1.946, 13.403], [1.092, 7.735, 13.423], [1.958, 16.347, 13.355], [1.898, 4.797, 13.446], [1.985, 10.516, 13.412], [3.786, 12.613, 13.431], [3.901, 0.976, 13.421], [3.804, 6.748, 13.35], [2.878, 14.445, 12.065], [2.892, 2.889, 12.119], [2.887, 8.655, 12.033], [0.01, 17.327, 12.234], [0.002, 5.776, 12.294], [-0.008, 11.539, 12.506], [1.887, 12.473, 10.996], [1.926, 0.943, 10.974], [1.904, 6.708, 10.987], [4.843, 13.44, 11.006], [4.834, 1.922, 10.983], [4.847, 7.685, 10.968], [3.864, 16.385, 10.981], [3.861, 4.837, 10.976], [3.882, 10.629, 10.995], [0.931, 15.402, 10.967], [0.946, 3.864, 10.994], [0.926, 9.66, 11.0], [0.002, 0.005, 9.774], [-0.0, 5.769, 9.742], [-0.0, 11.551, 9.7], [2.889, 14.425, 9.924], [2.887, 2.892, 9.874], [2.884, 8.673, 9.937], [4.812, 15.401, 8.572], [4.812, 3.85, 8.572], [4.812, 9.626, 8.572], [0.963, 13.475, 8.572], [0.963, 1.925, 8.572], [0.963, 7.7, 8.572], [1.925, 16.363, 8.572], [1.925, 4.812, 8.572], [1.925, 10.588, 8.572], [3.85, 12.513, 8.572], [3.85, 0.963, 8.572], [3.85, 6.738, 8.572], [2.888, 14.438, 7.351], [2.888, 2.888, 7.351], [2.888, 8.663, 7.351], [5.775, 17.325, 7.35], [5.775, 5.775, 7.35], [5.775, 11.55, 7.35], [1.92, 12.518, 6.147], [1.92, 0.968, 6.147], [1.92, 6.743, 6.147], [4.807, 13.47, 6.148], [4.807, 1.92, 6.148], [4.807, 7.695, 6.148], [3.855, 16.358, 6.148], [3.855, 4.808, 6.148], [3.855, 10.583, 6.148], [0.967, 15.405, 6.148], [0.967, 3.854, 6.148], [0.967, 9.63, 6.148], [5.775, 17.325, 5.5], [5.775, 5.774, 5.5], [5.775, 11.55, 5.5], [2.887, 14.438, 5.5], [2.887, 2.888, 5.5], [2.887, 8.663, 5.5], [0.738, 3.952, 15.932], [3.641, 4.085, 15.887], [2.401, 6.489, 15.888], [1.144, 9.118, 15.924], [5.4, 6.461, 15.726], [4.022, 8.903, 15.936], [2.859, 11.503, 15.888], [2.023, 14.135, 15.844], [5.718, 11.449, 15.418], [4.83, 13.911, 15.884], [3.441, 16.5, 15.882], [2.291, 18.905, 15.882], [6.243, 16.43, 15.789], [5.12, 18.962, 15.875], [2.392, 3.244, 18.182], [5.231, 3.214, 18.217], [4.07, 5.73, 18.124], [2.756, 8.191, 18.194], [1.13, 5.706, 18.182], [5.65, 8.126, 18.145], [4.613, 10.709, 18.042], [3.346, 13.151, 18.176], [1.646, 10.688, 18.222], [6.278, 13.104, 18.126], [4.955, 15.598, 18.157], [3.718, 18.087, 18.207], [2.043, 15.64, 18.168], [6.6, 18.099, 18.132], [0.849, 4.029, 20.567], [3.737, 4.029, 20.567], [2.499, 6.504, 20.567], [1.262, 8.979, 20.567], [5.387, 6.504, 20.567], [4.149, 8.979, 20.567], [2.912, 11.454, 20.567], [1.674, 13.929, 20.567], [5.8, 11.454, 20.567], [4.562, 13.929, 20.567], [3.324, 16.404, 20.567], [2.087, 18.879, 20.567], [6.212, 16.404, 20.567], [4.974, 18.879, 20.567], [2.224, 3.204, 22.88], [5.112, 3.204, 22.88], [3.874, 5.679, 22.88], [2.637, 8.154, 22.88], [0.987, 5.679, 22.88], [5.524, 8.154, 22.88], [4.287, 10.629, 22.88], [3.049, 13.104, 22.88], [1.399, 10.629, 22.88], [5.937, 13.104, 22.88], [4.699, 15.579, 22.88], [3.462, 18.054, 22.88], [1.812, 15.579, 22.88], [6.35, 18.054, 22.88]]}, "run_times": ["search of a film's placings with PET-MAD (128 atoms): 107 s on 16 vCPUs (AMD EPYC).", "r²SCAN+rVV10 relaxation of a slab, 5 runs (56 to 128 atoms): 90 to 1,212 s each on 16 vCPUs (AMD EPYC, Intel Xeon)."]}